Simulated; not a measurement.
{"formula": "YAuSnTe3", "space_group": "P2_1/m", "property": "effective masses", "method": {"name": "r²SCAN+rVV10 without spin–orbit coupling or phonons, as the bare bands' conductivity masses, averaged over each edge's carriers at 300 K", "program": "The DFT code and BoltzTraP2 26.3.1", "known_error": "In our tests against HSE06 with spin–orbit coupling, r²SCAN's mean masses were 8% off for the electrons of 12 semiconductors and 13% off for the holes of nine, which were mostly too light."}, "notes": ["A carrier's mass is the harmonic mean over directions.", "The distance to the next band is the least at one k-point, among the states within 0.1 eV of the edge.", "Spin–orbit coupling on its heavy atoms can change the masses markedly.", "Coordinates of k are in the reciprocal axes of the conventional cell.", "The remaining notes are on the crystal's structure and ground state.", "Without spin–orbit coupling, a narrow gap in r²SCAN+rVV10 of a compound of Sb, Te, Hg or Tl can be too wide as well as too narrow."], "values": {"electron_mass_mₑ": 0.49, "electron_masses_by_direction_mₑ": {"at 7° from a": 0.65, "across that direction": 0.44}, "electron_density_of_states_mass_mₑ": 1.8, "effective_density_of_conduction_states_at_300_K_per_cm3": 6e+19, "conduction_bottom_at": "near k = (0.25, 0.4, 0.33)", "distance_to_the_next_conduction_band_eV": 0.0, "hole_mass_mₑ": 0.4, "hole_masses_by_direction_mₑ": {"along b": 0.24, "at 19° from [10−1]": 0.48, "at 9° from [101]": 0.77}, "hole_density_of_states_mass_mₑ": 1.3, "effective_density_of_valence_states_at_300_K_per_cm3": 3.9e+19, "valence_top_at": "near k = (0.22, 0.1, −0.29)", "distance_to_the_next_valence_band_eV": 0.18}, "structure": {"cell": {"a": 8.515, "b": 4.255, "c": 10.129, "beta": 104.88}, "sites": [["Y", "2e", 0.1879, 0.25, 0.1777], ["Au", "2e", 0.5863, 0.25, 0.592], ["Sn", "2e", 0.7187, 0.25, 0.2726], ["Te", "2e", 0.0806, 0.25, 0.8577], ["Te", "2e", 0.2238, 0.25, 0.4838], ["Te", "2e", 0.567, 0.25, 0.8578]], "relaxed_in": "r²SCAN+rVV10", "starting_structure": "a calculated one from the Alexandria database"}, "ground_state": {"method": "r²SCAN+rVV10", "program": "dft", "energy_above_hull_meV_per_atom": 74, "magnetic_order": "none"}, "run_times": {"this_property": ["r²SCAN+rVV10 single point with band energies, 6 runs (12 atoms, 60 k-points): from 9 s (bands at 48 k-points) to 26 s (bands at 241 k-points) on 16 vCPUs, summing to 1.7 min.", "r²SCAN+rVV10 single point with band energies (12 atoms, 60 k-points, bands at 2 k-points): 29 s on 4 vCPUs (Intel Xeon).", "BoltzTraP2, band interpolation and Boltzmann transport (12 atoms, 5 bands, 775 irreducible k-points): 30 s on 4 vCPUs (AMD EPYC).", "Together these used 31 vCPU-minutes."]}}